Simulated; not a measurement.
{"material": "amorphous SiO₂/largely crystalline HfO₂ with an oxide layer of 75% Zr and 25% Gd", "family": "dipole layers between amorphous silica and largely crystalline hafnia", "design": {"dopant": "Gd", "codopant": "Zr", "share": 75}, "added_cations_1e14_per_cm2": {"Gd": 1.81, "Zr": 5.44}, "method": "Learned potentials made this structure. NEP89 quenched the two films, and PET-MAD relaxed them, and then, with every mass set to 25 u, melted the middle of the stack at 5000 K, held it at 3200 K for 4.5 ps, cooled it to 1400 K in 9 ps and then to 100 K, and relaxed it. r²SCAN in VASP at 420 eV (PAW, Γ point, dipole correction) then relaxed it for up to 12 steps, towards 0.12 eV/Å. Atoms tagged 0 stayed where the potentials put them, and those tagged 2 moved as one body. A threshold shift is the vacuum step of a blank, which is the same stack with a layer of HfO₂, less this stack's. The learned potential is poor for open 4f shells, so it melted Y in place of Gd, and only the DFT relaxation tells the two apart. There Gd is trivalent, with its 4f electrons held in the core, so their levels are left out of the gap. Our DFT code has no PAW file of Eu, Gd or Yb with 4f in the core, so VASP calculated these cells. The undoped ones are our DFT code's.", "check_against_measurements": "This method missed its check: for six elements, differences between mean shifts were 0.32 V off, where 0.25 was allowed and predicting no change gives 0.44. That supports a large change's direction, and not its size. The other quantities are unchecked. Measured with Gd alone, in other stacks: about −0.35 V from a cap of unknown dose, though +0.11 V without the gate's silicon overlayer (Caraveo-Frescas et al., Applied Physics Letters, 2012). No measured shift was compared for Zr.", "limits": "There is no silicon channel, gate metal or fixed charge, and the layer was put at the interface by hand. The potentials have no explicit long-range electrostatics. PET-MAD's energies favour large dipoles more than r²SCAN's do, so it probably exaggerates differences between layers. The slab's free faces can set its gap. The melt's height is fixed by an assumed volume for each oxide, which the added thickness mostly repeats.", "note": "This is one small glass. Its step scatters from glass to glass by 0.6 to 1.2 V, depending on the layer, so only the mean of many is a prediction. A state's shares are of its weight inside VASP's PAW spheres, and another division would give other shares.", "zero_of_the_shifts": "The blank only adds HfO₂ to HfO₂, which should shift nothing, yet its vacuum step lies 0.26 ± 0.05 V from that of the stack with no layer, for an unknown cause. So the zero of these shifts is unsure by about that much, and those from the blank were mostly more negative than the measured ones. This layer's mean shift is negative from the blank and positive from the stack with no layer, so the calculation doesn't show which way it moves a threshold.", "threshold_shift_of_all_cells_V": {"mean": -0.094, "standard_error": 0.072, "cells": 128, "mean_from_the_stack_with_no_layer": 0.171}, "r2SCAN": {"vacuum_step_hafnia_less_silica_eV": -1.725, "slab_gap_eV": 4.244, "highest_filled_state_shares": {"O": 0.97, "Si": 0.0, "Hf": 0.01, "Zr": 0.01, "Gd": 0.01}, "lowest_empty_state_shares": {"O": 0.14, "Si": 0.0, "Hf": 0.85, "Zr": 0.0, "Gd": 0.0}, "threshold_shift_V": 0.329, "largest_force_left_eV_per_angstrom": 0.165, "dopants": {"Gd": {"effective_coordination_number": 4.46, "oxygen_bond_angstrom": 2.221, "share_of_its_oxygens_on_Si": 0.56, "share_of_its_oxygens_on_Hf": 0.44}, "Zr": {"effective_coordination_number": 4.56, "oxygen_bond_angstrom": 2.042, "share_of_its_oxygens_on_Si": 0.33, "share_of_its_oxygens_on_Hf": 0.38}}, "Si_O_Si_bridges": 42, "oxygens_on_one_Si": 13, "O_O_bonds": 0}, "structure_from_the_learned_potentials": {"cell_angstrom": [10.5, 10.5, 29.0], "elements": "O O Si O Si O O O O O Si Si O O O O O O O Si O O Si O O O O O Si O O O O Si O Si O Si O O Si O O O Si O O O Si O Si Si Si Si Si O O O O O O O O O Si Si Si Si O Si O Si O O O Hf O O O O O O O Hf Hf O O O O O Hf Hf O O O O O O Hf Hf O O Hf O Hf O O Hf Hf O Hf Hf O O Hf O Hf O O Hf O O O O O O Hf O Hf O O Hf O O O Hf O Hf Hf O O Hf Hf O O Zr O O O O O O Zr O O O Zr O Gd Gd O O O O Zr Zr Zr", "tags": "11101100100001111100010011001010101110101001101101000000001100000111111121221212111222211121221111211111122112211222122221212222112211121122211211111111111111111111111", "positions_angstrom": [[3.367, 9.926, 14.827], [10.471, 3.985, 9.582], [1.938, 0.619, 9.459], [2.556, 7.418, 8.666], [3.617, 1.954, 11.822], [0.285, 2.672, 12.149], [2.048, 0.667, 7.839], [3.734, 3.728, 5.905], [1.631, 9.559, 9.804], [0.396, 8.59, 7.622], [4.088, 7.032, 8.316], [5.14, 9.681, 6.787], [4.251, 5.845, 7.228], [4.95, 2.853, 12.294], [4.814, 0.381, 11.995], [7.504, 3.646, 12.397], [0.223, 7.276, 9.882], [1.059, 5.636, 11.751], [7.866, 5.01, 7.516], [4.957, 4.532, 6.59], [5.914, 10.472, 7.988], [8.268, 10.46, 9.237], [1.022, 4.642, 8.479], [4.654, 8.32, 7.526], [6.524, 1.525, 10.464], [6.169, 9.06, 10.09], [7.579, 8.41, 7.817], [7.849, 2.363, 8.256], [10.41, 2.659, 10.575], [9.134, 9.117, 5.745], [2.709, 3.434, 11.601], [1.551, 3.405, 7.567], [7.152, 4.324, 9.865], [1.189, 8.236, 8.97], [7.099, 10.002, 12.292], [10.288, 6.622, 11.341], [4.952, 8.183, 12.047], [7.139, 3.821, 8.336], [3.691, 5.773, 11.739], [9.204, 5.132, 5.373], [2.38, 4.936, 11.116], [6.347, 9.361, 5.711], [3.873, 10.435, 6.114], [2.267, 5.03, 9.487], [5.704, 9.587, 11.56], [7.524, 7.031, 5.63], [6.306, 5.898, 11.754], [0.647, 1.492, 9.781], [2.306, 0.413, 6.255], [3.11, 1.22, 10.415], [7.704, 5.474, 5.968], [7.001, 9.549, 8.811], [0.225, 5.644, 5.761], [2.143, 3.384, 6.026], [7.676, 8.526, 6.192], [5.615, 3.677, 7.807], [6.231, 4.824, 5.561], [2.024, 1.841, 5.522], [4.889, 6.738, 9.68], [8.901, 2.107, 10.667], [0.423, 7.21, 5.305], [0.58, 5.734, 7.355], [1.295, 9.807, 5.59], [1.266, 4.502, 5.196], [0.193, 8.676, 6.03], [4.988, 6.706, 11.294], [7.535, 4.87, 11.343], [7.873, 1.485, 9.607], [8.932, 5.696, 11.263], [7.707, 7.102, 15.455], [5.554, 0.969, 14.571], [3.911, 0.969, 14.619], [9.014, 6.883, 21.969], [0.666, 8.465, 16.384], [7.265, 9.635, 23.742], [5.517, 8.346, 23.363], [2.1, 0.04, 17.959], [2.019, 4.363, 21.779], [3.621, 5.563, 20.144], [3.769, 1.953, 23.801], [0.659, 1.395, 16.158], [5.519, 5.817, 18.38], [7.134, 3.08, 19.757], [9.021, 3.104, 23.367], [0.266, 0.519, 22.268], [5.523, 4.354, 21.782], [0.27, 1.953, 23.796], [1.734, 7.66, 18.86], [5.336, 0.454, 17.878], [4.098, 8.428, 19.483], [9.015, 8.347, 23.361], [7.395, 6.714, 18.32], [3.762, 9.637, 23.737], [7.266, 7.195, 23.789], [3.724, 0.39, 20.062], [3.63, 7.779, 16.617], [10.158, 2.667, 19.328], [6.98, 8.532, 19.079], [7.266, 5.764, 22.262], [3.721, 6.796, 18.259], [7.334, 5.674, 20.158], [3.018, 1.576, 13.372], [8.829, 4.069, 19.735], [5.142, 3.102, 17.793], [2.064, 4.288, 19.633], [3.764, 7.197, 23.789], [3.766, 4.392, 23.734], [3.717, 1.673, 18.293], [0.206, 7.037, 17.661], [0.262, 9.638, 23.733], [3.765, 5.766, 22.262], [1.538, 10.053, 15.76], [0.348, 10.421, 20.001], [7.271, 1.951, 23.804], [3.767, 0.519, 22.275], [0.268, 4.394, 23.73], [5.498, 4.171, 19.624], [5.52, 9.605, 21.784], [2.017, 6.885, 21.965], [5.521, 3.101, 23.369], [2.019, 1.633, 21.98], [7.29, 0.275, 20.208], [5.516, 6.879, 21.972], [0.291, 5.263, 20.02], [2.014, 9.609, 21.779], [9.019, 4.358, 21.779], [2.019, 3.105, 23.365], [5.52, 1.63, 21.987], [2.246, 9.39, 19.685], [4.861, 6.36, 14.138], [9.017, 1.633, 21.983], [7.268, 0.516, 22.276], [10.492, 3.574, 14.966], [8.426, 4.931, 17.937], [0.266, 5.217, 16.752], [2.015, 8.349, 23.358], [3.518, 1.736, 16.033], [5.581, 9.883, 19.564], [0.266, 5.768, 22.257], [7.271, 4.391, 23.737], [9.011, 9.608, 21.782], [8.815, 9.535, 19.607], [0.262, 1.187, 18.228], [0.267, 7.198, 23.785], [7.926, 5.661, 14.748], [8.935, 4.472, 15.974], [2.842, 4.352, 14.822], [9.174, 0.063, 17.991], [1.906, 2.747, 18.102], [8.859, 7.088, 16.613], [2.517, 5.183, 17.806], [7.521, 8.361, 14.499], [4.486, 4.556, 13.73], [5.695, 3.64, 14.99], [0.43, 10.353, 14.093], [8.024, 2.727, 16.302], [10.376, 1.846, 13.903], [10.005, 7.807, 12.37], [4.959, 8.203, 15.043], [8.961, 9.384, 13.274], [6.432, 7.219, 16.475], [8.567, 1.23, 13.576], [3.761, 3.009, 19.859], [9.357, 7.651, 19.028], [6.124, 2.248, 16.252], [1.703, 3.818, 16.254], [6.726, 1.738, 12.455]]}, "structure_after_r2SCAN": {"cell_angstrom": [10.5, 10.5, 29.0], "elements": "O O Si O Si O O O O O Si Si O O O O O O O Si O O Si O O O O O Si O O O O Si O Si O Si O O Si O O O Si O O O Si O Si Si Si Si Si O O O O O O O O O Si Si Si Si O Si O Si O O O Hf O O O O O O O Hf Hf O O O O O Hf Hf O O O O O O Hf Hf O O Hf O Hf O O Hf Hf O Hf Hf O O Hf O Hf O O Hf O O O O O O Hf O Hf O O Hf O O O Hf O Hf Hf O O Hf Hf O O Zr O O O O O O Zr O O O Zr O Gd Gd O O O O Zr Zr Zr", "tags": "11101100100001111100010011001010101110101001101101000000001100000111111121221212111222211121221111211111122112211222122221212222112211121122211211111111111111111111111", "positions_angstrom": [[3.243, 9.99, 14.76], [10.471, 3.973, 9.56], [1.844, 0.624, 9.432], [2.556, 7.418, 8.666], [3.56, 1.96, 11.768], [0.354, 2.602, 12.055], [2.048, 0.667, 7.839], [3.734, 3.728, 5.905], [1.603, 9.559, 9.818], [0.396, 8.59, 7.622], [4.088, 7.032, 8.316], [5.14, 9.681, 6.787], [4.251, 5.845, 7.228], [4.91, 2.842, 12.273], [4.636, 0.412, 11.882], [7.429, 3.718, 12.406], [0.224, 7.248, 9.848], [1.069, 5.651, 11.742], [7.866, 5.01, 7.516], [4.957, 4.532, 6.59], [5.914, 10.472, 7.988], [8.253, 10.468, 9.277], [1.022, 4.642, 8.479], [4.654, 8.32, 7.526], [6.481, 1.541, 10.46], [6.156, 9.087, 10.094], [7.579, 8.41, 7.817], [7.849, 2.363, 8.256], [10.374, 2.634, 10.522], [9.134, 9.117, 5.745], [2.739, 3.494, 11.609], [1.551, 3.405, 7.567], [7.115, 4.329, 9.86], [1.189, 8.236, 8.97], [6.939, 10.099, 12.317], [10.287, 6.589, 11.295], [4.881, 8.242, 12.02], [7.139, 3.821, 8.336], [3.703, 5.805, 11.68], [9.204, 5.132, 5.373], [2.386, 4.965, 11.094], [6.347, 9.361, 5.711], [3.873, 10.435, 6.114], [2.267, 5.04, 9.471], [5.596, 9.662, 11.512], [7.524, 7.031, 5.63], [6.37, 6.026, 11.686], [0.48, 1.415, 9.678], [2.306, 0.413, 6.255], [2.964, 1.328, 10.359], [7.704, 5.474, 5.968], [7.001, 9.549, 8.811], [0.225, 5.644, 5.761], [2.143, 3.384, 6.026], [7.676, 8.526, 6.192], [5.615, 3.677, 7.807], [6.231, 4.824, 5.561], [2.024, 1.841, 5.522], [4.908, 6.773, 9.667], [8.835, 2.177, 10.678], [0.423, 7.21, 5.305], [0.58, 5.734, 7.355], [1.295, 9.807, 5.59], [1.266, 4.502, 5.196], [0.193, 8.676, 6.03], [4.994, 6.755, 11.281], [7.524, 4.909, 11.315], [7.843, 1.5, 9.616], [8.966, 5.631, 11.202], [7.642, 7.12, 15.339], [5.384, 1.021, 14.519], [3.734, 1.033, 14.56], [8.763, 6.951, 21.722], [0.559, 8.27, 16.31], [7.014, 9.704, 23.496], [5.266, 8.415, 23.116], [1.911, 0.063, 17.758], [1.768, 4.431, 21.533], [3.383, 5.641, 19.925], [3.518, 2.021, 23.555], [0.451, 1.13, 15.953], [5.258, 5.944, 18.195], [6.856, 3.156, 19.54], [8.77, 3.172, 23.121], [0.015, 0.587, 22.022], [5.272, 4.423, 21.536], [0.019, 2.021, 23.55], [1.519, 7.709, 18.734], [5.106, 0.573, 17.68], [3.866, 8.536, 19.255], [8.764, 8.416, 23.115], [7.164, 6.794, 18.124], [3.511, 9.705, 23.49], [7.015, 7.263, 23.543], [3.493, 0.474, 19.851], [3.501, 7.881, 16.405], [9.765, 2.698, 18.895], [6.727, 8.633, 18.795], [7.015, 5.832, 22.016], [3.485, 6.924, 18.056], [7.072, 5.724, 19.93], [2.874, 1.609, 13.286], [8.548, 4.106, 19.48], [4.878, 3.2, 17.635], [1.85, 4.368, 19.408], [3.513, 7.265, 23.542], [3.515, 4.46, 23.488], [3.461, 1.764, 18.117], [-0.047, 6.938, 17.646], [0.011, 9.706, 23.487], [3.514, 5.834, 22.016], [1.411, 9.836, 15.65], [0.107, 10.519, 19.771], [7.02, 2.019, 23.557], [3.516, 0.587, 22.028], [0.017, 4.462, 23.484], [5.242, 4.278, 19.398], [5.269, 9.674, 21.538], [1.766, 6.953, 21.718], [5.27, 3.169, 23.123], [1.768, 1.701, 21.734], [7.054, 0.332, 19.98], [5.265, 6.947, 21.726], [0.054, 5.331, 19.708], [1.763, 9.677, 21.532], [8.768, 4.426, 21.533], [1.768, 3.173, 23.118], [5.269, 1.698, 21.741], [2.012, 9.46, 19.468], [4.879, 6.371, 13.952], [8.766, 1.702, 21.737], [7.017, 0.584, 22.029], [10.445, 3.437, 14.895], [8.185, 5.002, 17.692], [0.01, 5.206, 16.574], [1.764, 8.417, 23.112], [3.31, 1.894, 15.903], [5.35, 9.965, 19.342], [0.015, 5.836, 22.011], [7.02, 4.46, 23.491], [8.76, 9.676, 21.536], [8.57, 9.568, 19.381], [-0.001, 1.17, 17.943], [0.016, 7.266, 23.538], [7.982, 5.706, 14.635], [8.79, 4.322, 15.792], [2.764, 4.513, 14.668], [8.965, -0.009, 17.73], [1.648, 2.813, 17.903], [8.67, 7.294, 16.588], [2.26, 5.317, 17.614], [7.423, 8.365, 14.366], [4.445, 4.562, 13.632], [5.654, 3.673, 14.93], [0.404, 10.178, 13.923], [7.886, 2.601, 16.249], [10.46, 1.706, 13.797], [9.955, 7.768, 12.304], [4.913, 8.272, 14.8], [8.887, 9.373, 13.141], [6.284, 7.152, 16.255], [8.599, 1.267, 13.466], [3.497, 3.1, 19.666], [9.104, 7.678, 18.973], [5.962, 2.238, 16.208], [1.599, 3.964, 16.075], [6.701, 1.8, 12.443]]}, "run_times": ["melt and quench of 2 cells with the learned potential PET-MAD, 64 runs (167 atoms): 2,199 to 8,080 s each on 4 vCPUs (AMD EPYC, Intel Xeon).", "r²SCAN relaxation in VASP, 128 runs (167 atoms): 835 to 5,429 s each on 16 vCPUs (AMD EPYC, Intel Xeon).", "HSE06 single point in VASP, 4 runs (167 atoms): 1,705 to 3,071 s each on 16 vCPUs (AMD EPYC, Intel Xeon)."]}